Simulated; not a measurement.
{"formula": "TaCr4Al", "space_group": "F-43m", "property": "orbital make-up of the electronic states", "method": {"name": "r²SCAN, with Löwdin's projections of the states", "program": "our DFT code", "known_error": "In our tests on 61 crystals, our DFT code and VASP agreed within 0.05 eV on a centre and 1 point on a share nine times in ten, but another choice of orbitals often changes a share by 10 to 60% of itself, and typically moves a centre by 0.1 eV, or by 0.3 for an early metal's d and 0.7 for a metal's p."}, "notes": ["Our DFT code projects the states on free atoms' orbitals, made orthogonal by Löwdin's method, and our own script averages over energy, so counts and shares are approximate.", "A shell's centre is the mean energy of the middle 80% of its filled states, over all its element's atoms, and its marks are the means around their 10% and 90% points. Its count includes its share of the bonds, so a formally empty shell has one too.", "Energies are from the Fermi level, and states are counted down to −17 eV. A shell may have gaps between its marks, so its centre is a mean and needn't be a level. Weight in a distant band can pull a mark far out, and the centre too.", "Densities of states are of both spins, and are converged to about 5%, except beside narrow peaks and in dips. Those at the Fermi level are averaged over about 0.1 eV, so beside a steep edge they take in its tail.", "The rest of the states lies in shells that aren't named, such as most elements' outer s, or in no orbital, as between the atoms. Most metals' empty p shells aren't projected on, so their neighbours' counts and shares take in part of that weight.", "These states are calculated without spin–orbit coupling, which would split Ta 5d.", "The remaining notes are on the crystal's structure and ground state.", "r²SCAN puts the magnetic metals Cr, Fe and Co too low in energy beside many of their compounds, so one that has been made can seem unstable, most of all where that element is among its competing phases."], "structure": {"cell": {"a": 6.795}, "sites": [["Ta", "4a", 0, 0, 0], ["Cr", "16e", 0.6239, 0.6239, 0.6239], ["Al", "4c", 0.25, 0.25, 0.25]], "relaxed_in": "r²SCAN", "starting_structure": "a calculated one from the Alexandria database"}, "values": {"filled_shells": {"Ta 5d": {"electrons_per_atom": 4.1, "centre_eV": -2.1, "lower_mark_eV": -4.4, "upper_mark_eV": -0.6}, "Cr 3d": {"electrons_per_atom": 5.2, "centre_eV": -1.99, "lower_mark_eV": -3.9, "upper_mark_eV": -0.6}, "Al 3p": {"electrons_per_atom": 2.3, "centre_eV": -3.37, "lower_mark_eV": -5.5, "upper_mark_eV": -1.2}}, "states_at_the_fermi_level_per_eV_per_atom": 0.41, "mean_states_per_eV_per_atom_in_ranges_from_the_fermi_level": {"−1.5 to 0 eV": 1.1, "−0.3 to 0 eV": 0.41, "0 to 0.3 eV": 0.47, "0 to 1.5 eV": 0.89}, "shares_at_the_fermi_level_percent": {"Cr 3d": 85, "Ta 5d": 5, "Al 3p": 2, "the rest": 9}, "states_at_the_fermi_level_per_eV_per_atom_of_its_element": {"Ta 5d": 0.12, "Cr 3d": 0.52, "Al 3p": 0.047}}, "ground_state": {"method": "r²SCAN", "program": "our DFT code", "energy_above_hull_meV_per_atom": 192, "magnetic_order": "none"}, "notes_on_the_results": {"notes": ["Within 1.5 eV of the Fermi level the density of states, per eV and atom and averaged over about 0.1 eV, is highest (1.89) at −0.60 eV. It stays above half of that from −0.88 to −0.43 eV. Within 1.5 eV of the Fermi level it is lowest (0.37) at −0.10 eV."]}, "run_times": {"this_property": ["Our DFT code, r²SCAN single point with density of states (6 atoms, 9×9×9 k-mesh, 17×17×17 k-mesh for the density of states): 24 s on 4 vCPUs (AMD EPYC)."]}}